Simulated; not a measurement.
{"step": "cyclo[CH(SiI)CHCHCHCH]* → cyclo[CH(Si)CHCHCHCH]* + I*", "face": "TiSi(210)", "about": "Part of a network of reactions for the thermal atomic layer deposition of TiSi on itself. The slab was cut from the crystal at rev-vdW-DF2's lattice (a = 6.520, b = 3.632, c = 4.994 Å), and is 8.2 Å thick, with its lowest 56% of atoms held and Si outermost. In rev-vdW-DF2 it had the lowest surface energy of 38 endings of 9 low-index faces that aren't polar, each in its smallest cell, at chemical potentials midway between those of the film's equilibria with its two neighbouring solids. In rev-vdW-DF2's tests of this slab with Cl, CO and an adatom, a finer k-mesh than the energies' moved an energy of adsorption by up to 0.005 eV (0.3%), a wider cell (where the site was the same) by 0.006 eV (0.4%), and more held layers by 0.03 eV (1.6%), where the percentages are of those energies' mean size.", "method": "Plane-wave PAW DFT in our DFT code. rev-vdW-DF2 made the structures and vibrations, from starts that learned potentials proposed, and r²SCAN+rVV10, optB88-vdW and RPBE are single points on those structures. optB88-vdW is close kin to rev-vdW-DF2, so their agreement shows little, and RPBE has no dispersion, so it binds large fragments too weakly. A star marks what is adsorbed. Each fragment is alone in its cell on a clean face, where a film that grows is crowded and rough. Energies are electronic, with no zero-point energy unless they say so. The slab is Ti32Si32, with its lowest 36 atoms held, in a cell of 0.97 nm² by 25 Å, with a dipole correction. Its k-mesh is 2×2 shifted for structures and 3×3 shifted for energies, which are extrapolated from a Gaussian smearing of 0.2 eV. Each energy had a search for lower electronic states. rev-vdW-DF2's also tested for a magnet, and the other methods have spin only where it found one. Wavenumbers are with the slab held still, so by the reduced mass the stretch of a bond to one of its atoms is too low, by up to about half where that atom is much the lighter. Reactants and products are each at their lowest found, and apart, from runs that aren't among those timed here. Atoms count as bonded within 1.22 times the sum of their covalent radii plus 0.1 Å, and hollows of different stacking aren't told apart.", "search": "The learned potential PET-MAD began 18 scans and 40 guesses with the bonds half made, and refined the lowest, which it also tried at 24 other places. Another learned potential climbed from 32 copies of the lowest tops. DFT tried 3 of the lowest paths, and a lower one may exist. Moves between sites and conformers are taken to be faster than the step. One calculator jumped between all these structures, which is the likely cause of any warning on its trajectory's energy.", "known_errors": ["Against 15 barriers of small molecules on Ru, Rh, Ir and NiAl, derived from measurements (three are those of functionals that match molecular beams, one of them RPBE), the mean absolute error was 0.41 eV (46% of the mean size) in rev-vdW-DF2, 0.50 (55%) in r²SCAN+rVV10, 0.35 (39%) in optB88-vdW and 0.16 (18%) in RPBE. On average rev-vdW-DF2 put the 7 from the gas 0.56 eV (77%) too low, the 5 splittings on the surface 0.29 eV (31%) too low and the 3 recombinations 0.28 eV (22%) too high. In rev-vdW-DF2, 29 differences between them of over 0.2 eV (0.87 on average) were 58% off, and 86% had the right sign. So rev-vdW-DF2 missed our pass mark (0.2 eV and 25%, with differences under 50% off and 85% right in sign). RPBE met it. Trends between faces are barely tested. No measured case had a halogen, a precursor or a large ligand, or was on Mo or a silicide.", "A random 162 steps were searched again on PET-MAD alone, about three times as hard and from another seed. In rev-vdW-DF2 its top was over 0.1 eV lower (about 14% of a typical barrier) in 24, and that much higher in 11. Only 10 of the lower ones were converged saddles that lead to the products, and those were at most 0.5 eV lower.", "As a test of the program alone, VASP made r²SCAN+rVV10 single points on the same structures for 1099 steps of smaller fragments without spin. Its barriers differed from our DFT code's by a mean 0.004 eV (0.6% of their mean size), and by at most 0.03."], "outcome": "The top is a saddle that was converged on DFT's forces, with a negative curvature along its mode. DFT relaxations from its two sides gave the structures before and after it. Those could stop at 0.05 eV/Å, so either may be a shelf and no true minimum.", "top_above_the_reactants_eV": {"r²SCAN+rVV10": 0.86, "optB88-vdW": 0.84, "RPBE": 1.16}, "reaction_energy_eV": {"rev-vdW-DF2": 0.2, "r²SCAN+rVV10": 0.24, "optB88-vdW": 0.29, "RPBE": 0.23, "range": "0.09 eV, 37% of their mean size (0.09 eV without RPBE)", "signs": "agree"}, "rates": {"about": "By transition-state theory, at kT/h over the highest in free energy of the top and the two sides, with no tunnelling, diffusion or count of equivalent paths. Where two fragments meet, a constant is per site, and is to be multiplied by both coverages. The adsorbate's atoms vibrate harmonically on a rigid slab, with imaginary modes and those under 50 cm⁻¹ raised to that, which understates the entropy of what is loosely bound.", "°C": [200, 300, 400], "forward": {"rev-vdW-DF2_zero_point_change_to_the_top_eV": -0.04, "rev-vdW-DF2_prefactor_over_the_top_at_300_°C_per_s": "6.4e+11", "log10_rate_constant_per_s": {"rev-vdW-DF2": [4.8, 6.0, 6.8], "r²SCAN+rVV10": [3.1, 4.6, 5.7], "optB88-vdW": [3.4, 4.8, 5.9], "RPBE": [-0.1, 1.9, 3.4], "range": [4.9, 4.1, 3.4], "range_without_RPBE": [1.7, 1.4, 1.1]}}, "backward": {"rev-vdW-DF2_zero_point_change_to_the_top_eV": -0.04, "rev-vdW-DF2_prefactor_over_the_top_at_300_°C_per_s": "4.3e+11", "log10_rate_constant_per_s": {"rev-vdW-DF2": [6.7, 7.5, 8.1], "r²SCAN+rVV10": [5.4, 6.5, 7.2], "optB88-vdW": [6.2, 7.1, 7.8], "RPBE": [2.1, 3.7, 4.9], "range": [4.6, 3.8, 3.2], "range_without_RPBE": [1.3, 1.0, 0.9]}}}, "in_rev-vdW-DF2": {"apart": {"cyclo[CH(SiI)CHCHCHCH]*": "I to 1 Ti; Si to 1 Si and 2 Ti", "I*": "I to 2 Ti", "cyclo[CH(Si)CHCHCHCH]*": "Si to 2 Si and 2 Ti; C to 1 Ti"}, "along_the_path": {"before": {"eV_against_the_top_on_the_structures_mesh": -0.18, "parting_I1–Si2_Å": 3.09, "bonded": "I to 2 Ti; Si to 1 Si and 2 Ti; C to 1 Si and 1 Ti; C to 1 Ti (×3)"}, "top": {"eV_against_the_top_on_the_structures_mesh": 0.0, "parting_I1–Si2_Å": 4.35, "bonded": "I to 2 Ti; Si to 1 Si and 2 Ti; C to 1 Si; C to 1 Ti (×3)"}, "after": {"eV_against_the_top_on_the_structures_mesh": -0.06, "parting_I1–Si2_Å": 4.92, "bonded": "I to 2 Ti; Si to 1 Si and 3 Ti; C to 1 Si; C to 2 Ti; C to 1 Ti (×2)"}}, "at_the_top": {"bonds_to_the_slab_Å": {"I1–Ti(s)": [2.92, 3.06], "Si2–Si(s)": [2.33], "Si2–Ti(s)": [2.47, 2.92], "C5–Si(s)": [1.93], "C7–Ti(s)": [2.41], "C9–Ti(s)": [2.37], "C11–Ti(s)": [2.54]}, "own_bonds_Å": {"Si2–C3": 1.95, "C3–C5": 1.56, "C5–C7": 1.52, "C7–C9": 1.43, "C3–C11": 1.51, "C9–C11": 1.39}, "bader_charge_e": -1.72, "bader_charges_e": {"I1": -0.52, "Si2": 0.36, "C3": -0.59, "C5": -0.58, "C7": -0.31, "C9": -0.13, "C11": -0.15}, "work_function_eV": {"clean": 4.59, "with_it": 4.2}, "d_band_centre_of_the_bonded_atoms_when_clean_eV": 1.04, "largest_move_of_a_slab_atom_Å": 0.33, "wavenumbers_cm-1": "30i 40 54 90 93 129 164 247 261 290 333 463 553 608 707 744 776 780 865 874 895 980 1001 1019 1066 1074 1136 1205 1232 1333 1416 2884 2928 2939 3103 3118", "structure_Å": "I1 0.00 0.00 2.03; Si2 2.87 3.17 1.22; C3 1.72 4.30 2.31; H4 1.79 3.94 3.35; C5 0.24 4.29 1.80; H6 -0.44 3.80 2.51; C7 -0.12 5.75 1.53; H8 -1.16 6.10 1.61; C9 0.97 6.56 1.98; H10 0.95 7.65 2.05; C11 2.09 5.77 2.23; H12 3.03 6.15 2.63; Ti(s) 0.68 1.19 -0.71; Ti(s) 0.05 -1.79 -0.28; Si(s) 2.09 3.36 -0.97; Ti(s) 4.43 4.56 -0.81; Ti(s) 3.81 1.52 -0.35; Si(s) -0.12 3.60 0.03; Ti(s) 1.52 5.93 -0.24"}}, "run_times": ["a search for a fragment's poses with the learned potential PET-MAD (76 atoms): 546 s on 16 vCPUs (AMD EPYC).", "a search for a step's saddles with the learned potential PET-MAD (76 atoms): 882 s on 16 vCPUs (AMD EPYC).", "rev-vdW-DF2 search for a saddle and its ends in our DFT code, with the learned potential PET-MAD choosing the steps, 2 runs (76 atoms): 280 to 734 s each on 16 vCPUs (AMD EPYC).", "rev-vdW-DF2 relaxation of a slab in our DFT code (64 atoms): 52 s on 16 vCPUs (Intel Xeon).", "rev-vdW-DF2 single point on a slab in our DFT code, with a search for lower electronic states, 3 runs (64 to 76 atoms): 60 to 451 s each on 16 vCPUs (AMD EPYC, Intel Xeon).", "r²SCAN+rVV10 single point on a slab in our DFT code, with a search for lower electronic states, 2 runs (64 to 76 atoms): 134 to 346 s each on 16 vCPUs (Intel Xeon).", "optB88-vdW single point on a slab in our DFT code, with a search for lower electronic states, 2 runs (64 to 76 atoms): 57 to 72 s each on 16 vCPUs (Intel Xeon).", "RPBE single point on a slab in our DFT code, with a search for lower electronic states, 2 runs (64 to 76 atoms): 32 to 88 s each on 16 vCPUs (Intel Xeon).", "searches for saddles and their ends with a learned potential, and not DFT (76 atoms): 19 s on one shared H100.", "rev-vdW-DF2 force constants of an adsorbate by finite differences in our DFT code, 2 runs (76 atoms): 257 to 627 s each on 16 vCPUs (AMD EPYC, Intel Xeon)."]}